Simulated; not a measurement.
{"formula": "Fe(C3H6O)2(SCN)2", "space_group": "P-1", "property": "Bader charges", "method": {"name": "r²SCAN+rVV10, with Bader's analysis of the density", "program": "our DFT code", "known_error": "In our tests on over 100 crystals, our DFT code's and VASP's mean charges of an element differed by 0.01 e in the median, and by about 0.3 e at most, in perchlorates, where our DFT code's match a calculation with all the electrons."}, "notes": ["Sites are numbered by element in the order of the structure's list, and are given only where an element's atoms differ by 0.05 e or more.", "A Bader charge is not an oxidation state: in a salt it's usually smaller, and in an alloy it also counts how the atoms share the space.", "Our own script averages the atoms' charges, and gives any maximum of the density on a bond between two like atoms of a non-metal or metalloid to those atoms.", "The remaining notes are on the crystal's structure and ground state.", "Without a U, the gap in r²SCAN+rVV10 of a compound with moments on an open d shell can be several times too narrow.", "r²SCAN+rVV10 can choose the wrong magnetic order, or give one to a crystal that really has none."], "caution": "The crystal's structure or ground state is in some doubt; see the notes after the results.", "structure": {"cell": {"a": 5.646, "b": 7.476, "c": 7.644, "alpha": 108.08, "beta": 100.25, "gamma": 96.9}, "sites": [["N", "2i", 0.24, 0.895, 0.8428], ["H", "2i", 0.0359, 0.5577, 0.7559], ["H", "2i", 0.1505, 0.6199, 0.4453], ["H", "2i", 0.1558, 0.3534, 0.6432], ["H", "2i", 0.3975, 0.5421, 0.1676], ["H", "2i", 0.406, 0.7295, 0.0651], ["H", "2i", 0.4795, 0.7825, 0.3141], ["Fe", "1a", 0, 0, 0], ["C", "2i", -0.0081, 0.4027, 0.6805], ["C", "2i", 0.103, 0.6916, 0.1941], ["C", "2i", 0.3613, 0.6854, 0.1798], ["C", "2i", 0.4136, 0.8583, 0.7847], ["O", "2i", 0.0322, 0.2313, 0.893], ["S", "2i", 0.3421, 0.1925, 0.2914]], "relaxed_in": "r²SCAN+rVV10", "starting_structure": "a measured one from the Crystallography Open Database"}, "values": {"mean_charges_e": {"N": -1.44, "H": 0.07, "Fe": 1.46, "C": 0.34, "O": -1.24, "S": 0.15}, "charges_of_unlike_sites_e": {"C1": -0.07, "C2": 0.96, "C3": -0.07, "C4": 0.54}, "mean_basin_volumes_Å3": {"N": 17.3, "H": 6.2, "Fe": 9.9, "C": 9.6, "O": 15.8, "S": 29.4}}, "ground_state": {"method": "r²SCAN+rVV10", "program": "our DFT code", "energy_above_hull_meV_per_atom": 219, "magnetic_order": "ferromagnetic", "kind_of_order_is_decided_in_this_method": false}, "notes_on_the_results": {"notes": ["The basins leave out 3% of the cell, where the density is under 0.001 electrons per bohr³.", "The remaining notes are on the crystal's structure and ground state.", "Its volume ends 5% smaller than in the measured structure from which it began. The calculation leaves out thermal and zero-point expansion.", "The magnetic order is undecided, since the lowest states are too close to rank with confidence."]}, "run_times": {"this_property": ["Our DFT code, r²SCAN+rVV10 single point with Bader charges (27 atoms, 140 k-points, spin-polarised): 46 s on 16 vCPUs (AMD EPYC)."]}}